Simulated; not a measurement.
{"formula": "CaIr", "space_group": "P6_3/mmc", "property": "electric field gradients and quadrupole couplings", "method": {"name": "r²SCAN", "program": "dft", "known_error": "These runs use's own PAW data, which differ from the ground state's."}, "notes": ["The gradients are for atoms at rest. Vzz is the tensor's principal value of largest size. A coupling is the size of eQVzz/h, for the isotope's tabulated quadrupole moment Q (Stone, IAEA, INDC(NDS)-0833, 2021).", "Spin–orbit coupling is left out, which can move the gradients at and beside Ir. In our tests it moved some heavy elements' by next to nothing, and Bi's in Bi₂Se₃ by over half."], "caution": "Some of these results are doubtful; see the notes after them.", "values": {"sites": {"Ca": {"Vzz_1e21_V_per_m2": 2.89, "asymmetry": 0.0, "isotope": "43Ca", "quadrupole_coupling_size_MHz": 2.85, "highest_NQR_line_MHz": 0.611}, "Ir": {"Vzz_1e21_V_per_m2": 20.8, "asymmetry": 0.0, "Vzz_axis": "along c (towards a neighbouring Ir)", "isotope": "191Ir", "quadrupole_coupling_size_MHz": 410, "highest_NQR_line_MHz": 205}}}, "structure": {"cell": {"a": 4.832, "c": 4.792}, "sites": [["Ca", "2c", "1/3", "2/3", 0.25], ["Ir", "2a", 0, 0, 0]], "relaxed_in": "r²SCAN", "starting_structure": "a calculated one from the Alexandria database"}, "ground_state": {"method": "r²SCAN", "program": "dft", "energy_above_hull_meV_per_atom": 17, "magnetic_order": "none"}, "notes_on_the_results": {"notes": ["By Löwdin's projections in the DFT code, Ir's d orbitals hold 8.12 electrons, and dxy + dx²−y² − (dxz + dyz)/2 − dz² is +0.59, with z along the axis of Vzz. These counts move charge from anions to cations, so they compare only between sites with like neighbours, and to about 0.03 electron. A positive imbalance makes Vzz more positive, but uneven p orbitals, which aren't counted, often outweigh it.", "The gradient at Ir is less sure than the known error says.", "At Ca, a coarser mesh of k-points may change the gradient by up to a quarter, or by 0.04 × 10²¹ V/m² where it is small."]}, "run_times": {"this_property": ["r²SCAN single point with electric field gradients (4 atoms, 23×23×23 k-mesh): 40 s on 4 vCPUs (Intel Xeon).", "r²SCAN single point with electric field gradients on a coarser k-mesh as a check (4 atoms, 17×17×17 k-mesh): 34 s on 4 vCPUs (Intel Xeon).", "r²SCAN single point (4 atoms, 14×14×14 k-mesh): 23 s on 4 vCPUs (Intel Xeon).", "Together these used 6.5 vCPU-minutes."]}}